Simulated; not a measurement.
{"formula": "RaMoF5", "space_group": "P2_12_12_1", "property": "orbital make-up of the electronic states", "method": {"name": "r²SCAN+U (U = 2.7 eV on Mo), with Löwdin's projections of the states", "program": "our DFT code", "known_error": "In our tests on eleven compounds of Cr to Ni, VASP's U, which acts on other orbitals than our DFT code's, gave the d states 1 to 9 points more of the valence edge, in one made the lowest empty state another band's, and moved the d states' centre up by up to 0.4 eV and the anion's p down by up to 0.6 in the five where those were compared, while another choice of orbitals often changes a share by 10 to 60% of itself."}, "notes": ["Our DFT code projects the states on free atoms' orbitals, made orthogonal by Löwdin's method, and our own script averages over energy, so counts and shares are approximate.", "A shell's centre is the mean energy of the middle 80% of its filled states, over all its element's atoms, and its marks are the means around their 10% and 90% points. Its count includes its share of the bonds, so a formally empty shell has one too.", "What a shell has below the lowest energy that is counted, as in the 2s bands of N, O and F, is left out, so its count can be short.", "Energies are from the valence-band top, and states are counted down to −12 eV. A shell may have gaps between its marks, so its centre is a mean and needn't be a level. Weight in a distant band can pull a mark far out, and the centre too.", "The U lowers the filled states of the shell that it acts on and raises the empty ones, so these figures depend on its size.", "The shares of the highest filled and the lowest empty state are means over any states that are degenerate with them. Those within 0.3 eV can differ, since a flatter band nearby can outweigh that state.", "The rest of the states lies in shells that aren't named, such as most elements' outer s, or in no orbital, as between the atoms. Most metals' empty p shells aren't projected on, so their neighbours' counts and shares take in part of that weight.", "The empty d shell of Ra is projected on for the shares, and not for the counts.", "The d shell of Ra is wide enough to take in part of the neighbours' states, so its weight in the filled states can be too high.", "The values leave out spin–orbit coupling.", "The remaining notes are on the crystal's structure and ground state.", "Nearly all the compounds of Ra from which the hull is built are copies of like elements' compounds, so a missing competing phase is likelier than usual.", "The gap in r²SCAN+U may be too narrow, but a U on Mo or W can also open a gap in a crystal that is really a metal.", "r²SCAN+U can choose the wrong magnetic order, or give one to a crystal that really has none."], "caution": "The crystal's structure or ground state is in some doubt; see the notes after the results.", "structure": {"cell": {"a": 5.031, "b": 5.965, "c": 14.767}, "sites": [["Ra", "4a", 0.2316, 0.1612, 0.1586], ["Mo", "4a", 0.1752, 0.1456, 0.415], ["F", "4a", 0.0049, 0.3883, 0.4987], ["F", "4a", 0.0208, 0.8923, 0.4909], ["F", "4a", 0.1494, 0.6583, 0.1662], ["F", "4a", 0.1937, 0.0903, 0.8251], ["F", "4a", 0.1974, 0.599, 0.831]], "relaxed_in": "r²SCAN+U (U = 2.7 eV on Mo)", "starting_structure": "a guess, made by putting other elements into another crystal's structure, with its cell estimated from like compounds, by learned potentials and a fit to DFT's volumes"}, "values": {"filled_shells": {"Mo 4d": {"electrons_per_atom": 3.9, "centre_eV": -2.62, "lower_mark_eV": -6.2, "upper_mark_eV": -0.1}, "F 2p": {"electrons_per_atom": 5.7, "centre_eV": -4.32, "lower_mark_eV": -5.9, "upper_mark_eV": -3.2}}, "shares_within_0.3_eV_of_the_valence_band_top_percent": {"Mo 4d": 66, "F 2p": 31, "Ra 6d": 1, "the rest": 2}, "shares_within_0.3_eV_of_the_conduction_band_bottom_percent": {"Mo 4d": 84, "F 2p": 9, "Ra 6d": 2, "the rest": 5}, "shares_of_the_highest_filled_state_percent": {"Mo 4d": 66, "F 2p": 31, "Ra 6d": 1, "the rest": 2}, "shares_of_the_lowest_empty_state_percent": {"Mo 4d": 89, "F 2p": 7, "Ra 6d": 2, "the rest": 2}}, "ground_state": {"method": "r²SCAN+U", "program": "our DFT code", "energy_above_hull_meV_per_atom": 0, "magnetic_order": "antiferromagnetic", "kind_of_order_is_decided_in_this_method": false}, "notes_on_the_results": {"notes": ["The remaining notes are on the crystal's structure and ground state.", "The crystal's relaxation moved far from the starting structure.", "The magnetic order is undecided, since the lowest states are too close to rank with confidence.", "The gap depends on the order: in r²SCAN+U and on the same k-points, another state, with a net moment of 3.0 μB per formula unit, has a gap that is 0.10 eV narrower."]}, "run_times": {"this_property": ["Our DFT code, r²SCAN+U single point with density of states, 2 runs (28 atoms, 75 k-points, 440-point k-mesh for the density of states, spin-polarised): 4.6 to 6.3 min each on 16 vCPUs (AMD EPYC).", "Of these, the runs added for the analysis of the shells (methods run: r²SCAN+U) used 74 vCPU-minutes.", "Of these, the runs added for the analysis of the band edges (methods run: r²SCAN+U) used 1.7 vCPU-hours.", "A calculation may also rest on runs that weren't added for it."]}}